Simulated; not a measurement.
{"formula": "Li2BaSi", "space_group": "Pmmn", "property": "Bader charges", "method": {"name": "r²SCAN, with Bader's analysis of the density", "program": "our DFT code", "known_error": "In our tests on over 100 crystals, our DFT code's and VASP's mean charges of an element differed by 0.01 e in the median, and by about 0.3 e at most, in perchlorates, where our DFT code's match a calculation with all the electrons."}, "notes": ["A Bader charge is not an oxidation state: in a salt it's usually smaller, and in an alloy it also counts how the atoms share the space.", "Our own script averages the atoms' charges, and gives any maximum of the density on a bond between two like atoms of a non-metal or metalloid to those atoms.", "Electrons between the atoms, as in an electride, count as an atom's unless the density has a maximum there."], "caution": "The crystal's structure or ground state is in some doubt; see the notes after the results.", "values": {"mean_charges_e": {"Li": 0.84, "Ba": 1.12, "Si": -2.8}, "mean_basin_volumes_Å3": {"Li": 4.1, "Ba": 33.5, "Si": 57.2}}, "structure": {"origin_choice": 2, "cell": {"a": 4.665, "b": 6.731, "c": 6.305}, "sites": [["Li", "4e", 0.25, 0.0501, 0.0887], ["Ba", "2a", 0.25, 0.25, 0.5956], ["Si", "2b", 0.25, 0.75, 0.8085]], "relaxed_in": "r²SCAN", "starting_structure": "a measured one from the Crystallography Open Database"}, "ground_state": {"method": "r²SCAN", "program": "our DFT code", "energy_above_hull_meV_per_atom": 0, "magnetic_order": "none"}, "notes_on_the_results": {"notes": ["The remaining notes are on the crystal's structure and ground state.", "The ground state's bands, in r²SCAN, touch or overlap only slightly, and that functional can close a real gap."]}, "run_times": {"this_property": ["Our DFT code, r²SCAN single point with Bader charges (8 atoms, 480 k-points): 7 s on 4 vCPUs (AMD EPYC)."]}}